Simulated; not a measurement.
{"formula": "CuNbO3", "space_group": "P2_1/c", "property": "orbital make-up of the electronic states", "method": {"name": "r²SCAN, with Löwdin's projections of the states", "program": "our DFT code", "known_error": "In our tests on 61 crystals, our DFT code and VASP agreed within 0.05 eV on a centre and 1 point on a share nine times in ten, but another choice of orbitals often changes a share by 10 to 60% of itself, and typically moves a centre by 0.1 eV, or by 0.3 for an early metal's d and 0.7 for a metal's p."}, "notes": ["Our DFT code projects the states on free atoms' orbitals, made orthogonal by Löwdin's method, and our own script averages over energy, so counts and shares are approximate.", "A shell's centre is the mean energy of the middle 80% of its filled states, over all its element's atoms, and its marks are the means around their 10% and 90% points. Its count includes its share of the bonds, so a formally empty shell has one too.", "What a shell has below the lowest energy that is counted, as in the 2s bands of N, O and F, is left out, so its count can be short.", "Energies are from the valence-band top, and states are counted down to −12 eV. A shell may have gaps between its marks, so its centre is a mean and needn't be a level. Weight in a distant band can pull a mark far out, and the centre too.", "The shares of the highest filled and the lowest empty state are means over any states that are degenerate with them. Those within 0.3 eV can differ, since a flatter band nearby can outweigh that state.", "The rest of the states lies in shells that aren't named, such as most elements' outer s, or in no orbital, as between the atoms. Most metals' empty p shells aren't projected on, so their neighbours' counts and shares take in part of that weight.", "The remaining notes are on the crystal's structure and ground state.", "A real form can lie above another if it is made at high pressure or temperature. DFT can also misrank two forms, as r²SCAN puts rutile above anatase, and hcp Co above bcc.", "r²SCAN binds monovalent Cu in oxides too weakly against divalent Cu and the metal, by about 0.1 eV for each Cu atom in our test against measurement. So it makes Cu₂O unstable against CuO and Cu, though the real one is stable.", "r²SCAN puts Cu's and Ag's filled d levels too high, so such a compound's gap is typically 0.8 to 1.5 eV too narrow, and can close."], "caution": "The crystal's structure or ground state is in some doubt; see the notes after the results.", "values": {"filled_shells": {"Cu 3d": {"electrons_per_atom": 9.7, "centre_eV": -0.87, "lower_mark_eV": -3.1, "upper_mark_eV": -0.3}, "Nb 4d": {"electrons_per_atom": 2.6, "centre_eV": -5.67, "lower_mark_eV": -7.3, "upper_mark_eV": -1.5}, "O 2p": {"electrons_per_atom": 4.9, "centre_eV": -4.87, "lower_mark_eV": -7.0, "upper_mark_eV": -2.5}}, "shares_within_0.3_eV_of_the_valence_band_top_percent": {"Cu 3d": 75, "O 2p": 20, "Nb 4d": 3, "the rest": 2}, "shares_within_0.3_eV_of_the_conduction_band_bottom_percent": {"Nb 4d": 85, "O 2p": 9, "Cu 3d": 4, "the rest": 2}, "shares_of_the_highest_filled_state_percent": {"Cu 3d": 73, "O 2p": 24, "Nb 4d": 1, "the rest": 2}, "shares_of_the_lowest_empty_state_percent": {"Nb 4d": 87, "O 2p": 8, "Cu 3d": 3, "the rest": 1}}, "structure": {"cell": {"a": 5.65, "b": 5.115, "c": 7.685, "beta": 95.34}, "sites": [["Cu", "4e", 0.2401, 0.2302, 0.0026], ["Nb", "4e", 0.2584, 0.7321, 0.2815], ["O", "4e", 0.0527, 0.0646, 0.8079], ["O", "4e", 0.2469, 0.6215, 0.0056], ["O", "4e", 0.437, 0.0549, 0.1917]], "relaxed_in": "r²SCAN", "starting_structure": "a calculated one from the Open Quantum Materials Database"}, "ground_state": {"method": "r²SCAN", "program": "our DFT code", "energy_above_hull_meV_per_atom": 73, "magnetic_order": "none"}, "notes_on_the_results": {"notes": ["The remaining notes are on the crystal's structure and ground state.", "Another structure of this formula, a measured one (COD 1530352) in space group C2/m, lies 41 meV per atom below the crystal."]}, "run_times": {"this_property": ["Our DFT code, r²SCAN single point with density of states (20 atoms, 120 k-points, 880-point k-mesh for the density of states): 45 s on 16 vCPUs (AMD EPYC)."]}}